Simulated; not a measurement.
{"formula": "Rb3Np3SnS8", "space_group": "R-3m", "property": "electric field gradients and quadrupole couplings", "method": {"name": "r²SCAN+rVV10", "program": "dft", "known_error": "In our tests on 74 crystals, none a known magnet or with a U, 83 quadrupole couplings lay typically 10% from the measured ones, but small ones can be far off, and in four salts with nearly degenerate d orbitals Fe's Mössbauer splittings were mostly 1.6 to 3 times too large."}, "notes": ["The gradients are for atoms at rest. Vzz is the tensor's principal value of largest size. A coupling is the size of eQVzz/h, for the isotope's tabulated quadrupole moment Q (Stone, IAEA, INDC(NDS)-0833, 2021). A site's number counts its element's sites in the structure's order.", "Spin–orbit coupling is left out, which can move the gradients at and beside Np and Sn. In our tests it moved some heavy elements' by next to nothing, and Bi's in Bi₂Se₃ by over half.", "The remaining notes are on the crystal's structure and ground state.", "A partly filled 5f shell has several states in r²SCAN, and a calculation can end in one that is up to 0.1 eV per atom above the lowest, with another gap and another ranking of the magnetic orders.", "The ground state's moments on neptunium are the spins alone, without the orbital moments that spin–orbit coupling brings. The real moments on neptunium, and their order, may be quite different, or they may vanish.", "r²SCAN puts the filled 5f levels of neptunium too high and the empty ones too low, so the real gap may be much wider than r²SCAN's.", "r²SCAN+rVV10 can choose the wrong magnetic order, or give one to a crystal that really has none."], "caution": "The crystal's structure or ground state is in some doubt; see the notes after the results.", "values": {"sites": {"Rb": {"Vzz_1e21_V_per_m2": -6.02, "asymmetry": 0.4, "Vzz_axis": "along c", "isotope": "87Rb", "quadrupole_coupling_size_MHz": 19.4, "highest_NQR_line_MHz": 9.97}, "Np": {"Vzz_1e21_V_per_m2": null}, "Sn": {"Vzz_1e21_V_per_m2": 1.15, "asymmetry": 0.75}, "S1": {"Vzz_1e21_V_per_m2": -0.24, "asymmetry": 0.07, "isotope": "33S", "quadrupole_coupling_size_MHz": 0.398, "highest_NQR_line_MHz": 0.199}, "S2": {"Vzz_1e21_V_per_m2": 7.6, "asymmetry": 0.08, "isotope": "33S", "quadrupole_coupling_size_MHz": 12.8, "highest_NQR_line_MHz": 6.39}}}, "structure": {"cell": {"a": 8.18, "c": 22.932}, "sites": [["Rb", "9d", 0.5, 0, 0.5], ["Np", "9e", 0.5, 0, 0], ["Sn", "3a", 0, 0, 0], ["S", "6c", 0, 0, 0.2681], ["S", "18h", 0.1701, 0.8299, 0.6045]], "relaxed_in": "r²SCAN+rVV10", "starting_structure": "a calculated one from the Alexandria database"}, "ground_state": {"method": "r²SCAN+rVV10", "program": "dft", "energy_above_hull_meV_per_atom": 39, "magnetic_order": "antiferromagnetic", "kind_of_order_is_decided_in_this_method": false}, "notes_on_the_results": {"notes": ["In 10²¹ V/m², Vzz comes out as +24.7 (asymmetry 0.38) at Np. That isn't given as a value, since the f shell may be partly filled, and this calculation can't be relied on for which of its orbitals are filled.", "The gradients are those of the magnetic state, whose order, uneven filling of the orbitals or slight distortion can give a site a gradient or an asymmetry that the structure's symmetry forbids. Where it makes a site's atoms differ, the largest is given. Vzz runs from −6.02 to −5.54 at Rb, from +18.9 to +24.7 at Np, from −0.24 to −0.16 at S1 and from +6.62 to +7.60 at S2. An NQR line leaves out the hyperfine field of that order, which would split it.", "The remaining notes are on the crystal's structure and ground state.", "In its magnetic order, a distortion shifts atoms by up to 0.03 Å, which is averaged out in the structure that is given."]}, "run_times": {"this_property": ["r²SCAN+rVV10 single point with electric field gradients, with its SCF unconverged, 3 runs (60 atoms, 64 k-points, spin-polarised): 19 to 59 min each on 16 vCPUs (AMD EPYC), summing to 2.0 h.", "r²SCAN+rVV10 single point with electric field gradients, 2 runs (60 atoms, 64 k-points, spin-polarised): 68 min to 1.8 h each on 32 vCPUs (Intel Xeon).", "Together these used 124 vCPU-hours."]}}